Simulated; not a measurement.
{"formula": "Ho3NTe3", "space_group": "P2_1/c", "property": "relaxed structure and formation energy", "method": {"name": "r²SCAN+rVV10", "program": "our DFT code"}, "notes": ["A learned potential took the relaxation's first steps, and DFT finished it. No distortion of lower symmetry was looked for, except any that an order of spins or orbitals brings, so the crystal may be unstable against one.", "The values with spin–orbit coupling rest on a further run, with no atom moved. All the others leave it out. In our tests on six compounds, our DFT code and VASP differed by 0.01 eV per atom on average in the coupling's effect on the formation energy.", "The hull is built from a list of measured and predicted phases of these elements, in the same method. Most of those were relaxed by a learned potential and then loosely by DFT, which in a few left the potential's cell as it was.", "A label such as Ho1 counts that element's sites, in the structure's order.", "Ho is calculated as trivalent, with its 4f electrons held in the core, so their moment and levels are left out. Its PAW file is pslibrary's, regenerated with an added f projector that was set by agreement with VASP.", "Holding 4f in the core leaves false steps in formation energy from one lanthanide to the next. The energy above the hull mostly cancels these steps. A frozen 4f shell overstates the lanthanides' contraction. In our r²SCAN tests against measured cells, insulators' volumes were typically 2% too large with Pr or Nd and 1 to 2% too small with Dy to Tm, against 0.5% too large with Y, La or Lu.", "The gap in r²SCAN+rVV10 is typically 20 to 30% too narrow, by our tests.", "With spin–orbit coupling a gap in r²SCAN+rVV10 is usually too narrow, so it needn't be nearer the real one than the gap without.", "Its values with spin–orbit coupling are our DFT code's without it, plus the changes that VASP finds in r²SCAN, since our DFT code can't add it with our PAW files that hold 4f electrons in the core."], "caution": "Some of these results are doubtful; see the notes after them.", "structure": {"cell": {"a": 8.016, "b": 11.828, "c": 8.572, "beta": 109.03}, "sites": [["Ho", "4e", 0.1019, 0.0229, 0.362], ["Ho", "4e", 0.2669, 0.7098, 0.1538], ["Ho", "4e", 0.3401, 0.0878, 0.795], ["N", "4e", 0.1737, 0.5351, 0.1236], ["Te", "4e", 0.0084, 0.234, 0.6881], ["Te", "4e", 0.2746, 0.519, 0.5851], ["Te", "4e", 0.4538, 0.1911, 0.5172]], "relaxed_in": "r²SCAN+rVV10", "before_relaxation": {"source": "a calculated one from the Materials Project", "space_group": "P2_1/c", "cell": {"a": 8.067, "b": 11.913, "c": 8.603, "beta": 108.8}, "sites": [["Ho", "4e", 0.1015, 0.0227, 0.3625], ["Ho", "4e", 0.2658, 0.7086, 0.1526], ["Ho", "4e", 0.3386, 0.0876, 0.7938], ["N", "4e", 0.1727, 0.5347, 0.123], ["Te", "4e", 0.0081, 0.2337, 0.6886], ["Te", "4e", 0.2773, 0.5202, 0.5862], ["Te", "4e", 0.4542, 0.1924, 0.5175]]}}, "values": {"formation_energy_eV_per_atom": -1.792, "energy_above_hull_meV_per_atom": 3, "band_gap_eV": 1.4, "gap_is_direct": false, "least_direct_gap_eV": 1.42, "density_g_per_cm3": 7.71, "volume_Å3_per_atom": 27.44, "magnetic_order_without_4f_moments": "none", "formation_energy_with_spin_orbit_eV_per_atom": -1.777, "band_gap_with_spin_orbit_eV": 1.22, "least_direct_gap_with_spin_orbit_eV": 1.24, "dimensions_of_bonding": 3, "is_polar": false, "nearest_neighbours_Å": {"Ho–N": 2.18, "Ho–Te": 2.99}, "neighbours": {"Ho1": "2 N at 2.23 and 2.26 Å (84° apart), 4 Te at 3.15 to 3.35 Å and 1 Ho at 3.33 Å [HoN₂Te₄ trigonal prism; 2 more Te at 4.00 to 4.03 Å]", "Ho2 and Ho3": "1 N at 2.18 Å and 5 Te at 2.99 to 3.26 Å [HoNTe₅ octahedron, uneven bonds, angles 76 to 124°]", "N": "4 Ho (2 at 2.18, 1 at 2.23 and 1 at 2.26 Å)", "Te1": "5 Ho at 3.02 to 3.21 Å", "Te2": "4 Ho at 2.99 to 3.26 Å", "Te3": "5 Ho at 3.06 to 3.35 Å"}, "lowest_mixture_of_other_formulas": [{"formula": "Ho2Te3", "space_group": "Fddd", "share_of_atoms": 0.714, "formation_energy_eV_per_atom": -1.662, "structure_is_from": "the Materials Project"}, {"formula": "HoN", "space_group": "Fm-3m", "share_of_atoms": 0.286, "formation_energy_eV_per_atom": -2.128, "structure_is_from": "the Materials Project"}], "energy_above_that_mixture_meV_per_atom": 3}, "notes_on_the_results": {"notes": ["Through its 2 N and 4 Te, Ho1 shares edges with 7 Ho, and corners with 7 Ho (Ho–Te–Ho 116 to 160°). Through its 1 N and 5 Te, Ho2 shares a face with 1 Ho, edges with 5 Ho, and corners with 9 Ho (Ho–N/Te–Ho 102 to 148°). Through its 1 N and 5 Te, Ho3 shares a face with 1 Ho, edges with 4 Ho, and corners with 10 Ho (Ho–N/Te–Ho 102 to 148°).", "The formation energy is relative to hcp Ho (taken without spin, though weak 5d moments would lower that metal by about 20 meV per atom in r²SCAN with 4f frozen), N₂ molecules and trigonal Te.", "Learned potentials relaxed some other structures of this formula and put them higher, and DFT didn't calculate them, so one may still be lower. The nearest is in space group C2/c, and is estimated to lie about 15 meV per atom higher.", "The relaxed crystal is itself among the listed phases, one from the Materials Project, and the Materials Project or the COD lists a sample in its space group.", "No moments survive from a start with parallel spins.", "The band gap is indirect, from Γ to the zone-boundary point k = (0.5, 0, 0). The least direct gap lies at Γ. Here k is in the reciprocal axes of the conventional cell.", "In VASP's r²SCAN, the gap with spin–orbit coupling is 1.25 eV, against 1.43 eV without it. Its band edges weren't searched for again with spin–orbit coupling, so its gap with that may be too wide."], "on_the_method": {"known_error": "On compounds with a large volume per atom in our tests, it missed measured formation enthalpies by 0.06 eV per atom and volumes by 1.7% on average. Its competing phases and elements may have used any of our builds. Put on one zero, their energies agreed within 0.13 meV per atom in nine of ten, but about one magnetic run in fifty ended in another state."}}, "run_times": {"relaxation_and_ground_state": ["The learned potential PET-OMat, first guess at the structure, which DFT may not use (28 atoms): 12 s on 4 vCPUs (AMD EPYC).", "Our DFT code, r²SCAN+rVV10 single point, 2 runs (28 atoms): 19 s (12 k-points, spin-polarised) and 31 s (60 k-points) on 16 vCPUs (AMD EPYC).", "Our DFT code, r²SCAN+rVV10 relaxation (28 atoms, 12 k-points, 6 steps): 24 s on 16 vCPUs (AMD EPYC).", "Our DFT code, r²SCAN+rVV10 single point with band energies, 3 runs (28 atoms, 12 k-points): from 18 s (bands at 10 k-points) to 43 s (bands at 62 k-points) on 16 vCPUs (AMD EPYC), summing to 82 s."]}}